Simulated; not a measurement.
{"formula": "RuAl6", "space_group": "Cmcm", "property": "a calculation that gave no result", "of": {"calculation": "a search for hops in a learned potential", "settings": {"ion": "Al", "by": "interstitial"}}, "method": {"name": "a search for hops in a learned potential, for the crystal as relaxed in r²SCAN", "program": "UPET 0.3.1, and the DFT code"}, "structure": {"cell": {"a": 7.463, "b": 6.514, "c": 8.934}, "sites": [["Ru", "4c", 0, 0.0353, 0.25], ["Al", "8e", 0.1805, 0, 0], ["Al", "8f", 0, 0.3577, 0.0988], ["Al", "8g", 0.1804, 0.7012, 0.25]], "relaxed_in": "r²SCAN", "starting_structure": "a calculated one from the Materials Project"}, "ground_state": {"method": "r²SCAN", "program": "dft", "energy_above_hull_meV_per_atom": 0, "magnetic_order": "none"}, "notes_on_the_results": {"notes": ["No barrier is given for interstitial Al, since the search in the learned potential failed to reach the saddle of a hop that may decide the barrier, and a second search, in PET-OMat, gave no sound path either. So DFT had no sound path to calculate. The search ran in the learned potential PET-MAD, in a supercell of 56 atoms that repeats every 9.9 Å, with the crystal's lattice held. The interstitial and its saddles were then relaxed again in a cell of 280 atoms (17.5 Å), whose energies are given. The interstitial can rest in several forms. Form A is at (0.50, 0.18, 0.11), with 9 Al at 2.48 to 2.79 Å and 1 Ru at 2.54 Å. Form B, which is 0.10 eV higher, is spread out, with 3 Al atoms off their sites in place of 2, whose sites span 2.70 Å. Energies are counted from the interstitial's lowest form. The interstitial's lowest hops are one from form B to form B, of 1.38 Å along a, with its saddle at 0.30 eV; one from form A to form B, in which 4 atoms move together, by 2.79, 2.68, 1.54 and 1.10 Å, at 0.37 eV (0.70 in the smaller cell); one from form B to form B, in which 6 atoms move together, by 2.60, 2.17, 1.54, 1.13, 1.10 and 1.10 Å, at 0.38 eV (0.58 in the smaller cell); one from form A to form A, of 2.49 Å along c, at 0.38 eV (0.59 in the smaller cell); one from form B to form B, in which 6 atoms move together, by 2.22, 2.14, 1.54, 1.54, 1.10 and 1.10 Å, at 0.40 eV (0.68 in the smaller cell). Of 40 candidate hops, 20 were followed to a saddle. As the potential relaxes them, without DFT, the hops that it followed to a saddle cross the crystal along a at 0.37 eV, which fails a check and may be far off. That figure doesn't count as a value. Halfway along, and roughly relaxed by the potential in the smaller cell, 2 hops whose saddles weren't reached lie at 0.07 eV and 0.44 eV. The search broke down there, so that is no result. The search was then repeated with PET-OMat as the potential. As the potential relaxes them, without DFT, the hops that it followed to a saddle cross the crystal in the ab plane at 0.29 eV, which fails a check and may be far off. That figure doesn't count as a value. Halfway along, and roughly relaxed by the potential in the smaller cell, 2 hops whose saddles weren't reached lie at 0.12 eV (though its saddle is probably over 0.24) and 1.23 eV. The search broke down there, so that is no result. Every barrier, place, length and energy here, but the perfect crystal's, comes from structures that the learned potential relaxed and DFT didn't. Fixed settings of the search for hops, unless a run says otherwise: BFGS relaxes the defect's forms to 0.015 eV/Å or for 150 steps, whichever comes first. A band starts with 5 to 9 images between its ends, and has springs of 1 eV/Å² and the improved tangent. FIRE moves it to 0.3 eV/Å or for 25 steps, and then, with its top image climbing and looser limits for the others, to 0.04 eV/Å or for 80 steps. A band that passes a resting place is split there. A top image that hasn't settled is then moved on its own, by BFGS. A hop is given up if its ends relax to other places, if over 0.12 eV/Å is left on its top image, or if an atom jumps over 2.2 Å between images. In a larger cell BFGS relaxes each form and saddle to 0.01 eV/Å or for 110 steps, with a saddle kept from moving along its band. Any band still running 120 minutes into the search is stopped, and so is any relaxation at 180 minutes. Within one search, any second potential only recalculates the energies, with no atom moved, and its figures aren't given here.", "In hindsight, the atoms don't move in step in the hop whose moves are 2.79, 2.68, 1.54 and 1.10 Å, though they're said to move together. At the top of its path, at least one of them has under a third of the fastest one's pace, for the length of its move."]}, "run_times": {"this_calculation": ["The learned potential PET-MAD, relaxations and nudged elastic bands for an interstitial's hops (57 atoms, at least 20 paths, minima and saddles relaxed again with 281 atoms): 51 min on 16 vCPUs (AMD EPYC).", "The learned potential PET-OMat, relaxations and nudged elastic bands for an interstitial's hops (57 atoms, at least 12 paths, minima and saddles relaxed again with 281 atoms): 12 min on 16 vCPUs (AMD EPYC).", "Together these used 17 vCPU-hours."]}}